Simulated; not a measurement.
{"formula": "Ba2CaAl2P4", "space_group": "C2/m", "property": "point defect", "of": {"defect": "Li on Ca's site"}, "method": {"name": "r²SCAN+rVV10 supercell at one k-point, searched from several starting structures in PBEsol, corrected for its size, and set against HSE06's band edges", "program": "VASP 6.6.1, with our DFT code for the band edges and the permittivity, and pydefect 0.10.1 for the correction", "known_error": "Twenty-four acceptors' levels were 0.26 eV from measured ones on average, and mostly too deep; formation energies were 0.5 eV off for Schottky and Frenkel pairs, nearly all in halides, and a like calculation of neutral oxygen vacancies was 0.8 eV off."}, "notes": ["Charges from +1 to −1 were calculated, in a supercell of 54 atoms whose images lie 10.7 Å apart. There, at one mean-value k-point, away from Γ, VASP relaxed ten defect structures with PBEsol, and then, with r²SCAN+rVV10, the best at each charge that the defect held. A relaxation stops, often at its first step in the second functional, once it is predicted to gain under 4 meV more in the first or 8 meV in the second, and that gain is counted. One that runs out of steps may have up to 50 meV left. The size correction (after Kumagai and Oba) uses a static permittivity of 14.5 to 17.1 by axis.", "This Li has no valence electron left to give once the defect's charge is −1, so at +1 the further holes are on the host's atoms. Only the nearest neighbours are listed, so longer bonds may be left out."], "caution": "The crystal's structure or ground state is in some doubt; see the notes after the results.", "structure": {"cell": {"a": 15.568, "b": 4.015, "c": 7.581, "beta": 109.69}, "sites": [["Ba", "4i", 0.1233, 0, 0.5421], ["Ca", "2a", 0, 0, 0], ["Al", "4i", 0.329, 0, 0.0229], ["P", "4i", 0.2109, 0, 0.1747], ["P", "4i", 0.4723, 0, 0.2469]], "relaxed_in": "r²SCAN+rVV10", "starting_structure": "a calculated one from the Alexandria database"}, "values": {"host_band_gap_eV": 1.01, "stable_charges": [1, -1], "transition_levels": [{"charges": "+1/-1", "above_valence_band_eV": 0.19, "below_conduction_band_eV": 0.82}], "formation_energy_with_fermi_level_at_valence_band_top_eV": {"+1": 1.31, "-1": 1.69}, "formation_energy_with_fermi_level_in_mid_gap_eV": 1.18, "growth_for_these_energies": {"favours_the_defect": "most", "chemical_potentials_from_elements_at_0_K_eV": {"Li": -1.07, "Ca": -2.24}, "in_equilibrium_with": ["the phases into which the crystal would decompose, in its place", "solid Ba₃Al₂P₄ from the Materials Project", "solid Ca₃Al₂P₄ from the Materials Project", "solid BaP₂ from the Materials Project", "solid Ba₃Al₃P₅ from the Materials Project", "solid LiBaAlP₂ from Alexandria"]}}, "ground_state": {"method": "r²SCAN+rVV10", "program": "our DFT code", "energy_above_hull_meV_per_atom": 6, "magnetic_order": "none"}, "notes_on_the_results": {"notes": ["Aligned by the mean electrostatic potential, HSE06's valence-band top lies 0.27 eV below r²SCAN+rVV10's, and its conduction-band bottom 0.11 eV above r²SCAN+rVV10's, whose gap is 0.64 eV with the supercell's settings. Unless it is said below, a deep level stays put while those edges move, so its depth changes by that edge's shift.", "The level (+1/−1) takes more than one electron at once (negative U), and there the charge 0 lies 0.15 eV higher by a hydrogen-like estimate.", "At a charge of −1, it has 6 P at 2.81 to 3.17 Å and 4 Al at 3.31 to 3.36 Å, where Ca had 6 P at 2.87 to 3.10 Å and 4 Al at 3.38 Å. At a charge of +1, it has 5 P at 2.55 to 2.82 Å and 2 Al at 2.98 Å, where Ca had 6 P at 2.87 to 3.10 Å and 4 Al at 3.38 Å (of which 2 Al are now 3.75 Å away and 1 P is now 3.70 Å away), and lies 0.6 Å off the site, and 2 P atoms have moved 0.9 Å towards the defect's site, and two P have formed a bond of 2.30 Å.", "These energies put the crystal 6 meV per atom above its competing phases of other formulas, which is within the functional's error, so it is taken as level with them, which narrows the chemical potentials' range or fixes them.", "The remaining notes are on the crystal's structure and ground state.", "At its size, the gap in r²SCAN+rVV10 is typically 20 to 40% too narrow, by our tests, and can be under half the real one."]}, "run_times": {"this_property": ["Our DFT code, r²SCAN single point, 2 runs (9 atoms): 9 s (48 k-points) and 17 s (200 k-points) on 4 vCPUs (AMD EPYC).", "Our DFT code, r²SCAN single point with band energies (9 atoms, 108 k-points, bands at 179 k-points): 9 s on 16 vCPUs (AMD EPYC).", "Our DFT code, r²SCAN single point with band energies, 2 runs (9 atoms, 108 k-points): 12 s (bands at 37 k-points) and 20 s (bands at 32 k-points) on 4 vCPUs (AMD EPYC).", "Our DFT code, HSE06 single point with band energies (9 atoms, 80 k-points, bands at 3 k-points): 2.0 min on 16 vCPUs (AMD EPYC).", "Our DFT code, r²SCAN single point with band energies (9 atoms, 96 k-points, bands at 4 k-points): 12 s on 4 vCPUs (AMD EPYC).", "Our DFT code, r²SCAN DFPT Γ-point phonons, permittivity and Born charges with their ground state (9 atoms, 200 k-points, 945-point k-mesh for the density and further k-points of its own for the field's response): 1.7 min on 16 vCPUs (AMD EPYC).", "pydefect, finite-size charge corrections, 9 runs: 2 to 3 s each on 4 vCPUs (Intel Xeon), summing to 19 s.", "Its runs, timed or not, include those on the perfect crystal, and any on an element, but not those behind its hull of competing phases."]}}